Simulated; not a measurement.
{"formula": "SmCuOTe", "space_group": "P4/nmm", "property": "effective masses", "method": {"name": "r²SCAN without spin–orbit coupling or phonons, as the bare bands' conductivity masses, averaged over each edge's carriers at 300 K", "program": "Our DFT code and BoltzTraP2 26.3.1", "known_error": "We have no test with 4f electrons in the core, and in our tests against HSE06 with spin–orbit coupling, r²SCAN's mean masses were 8% off for the electrons of 12 semiconductors and 13% off for the holes of nine, which were mostly too light."}, "notes": ["A carrier's mass is the harmonic mean over directions.", "The distance to the next band is the least at one k-point, among the states within 0.1 eV of the edge.", "Spin–orbit coupling on its heavy atoms can change the masses markedly.", "Real 4f levels, which are left out, can lie within the gap, and then take the place of a band edge.", "Coordinates of k are in the reciprocal axes of the conventional cell.", "The remaining notes are on the crystal's structure and ground state.", "Sm is calculated as trivalent, with its 4f electrons held in the core, so their moment and levels are left out. Its PAW file is pslibrary's, regenerated with an added f projector that was set by agreement with VASP.", "Sm's empty 4f level may really lie below the conduction band, and narrow the gap.", "r²SCAN puts Cu's and Ag's filled d levels too high, so such a compound's gap is typically 0.6 to 1.1 eV too narrow, and can close.", "With spin–orbit coupling a gap in r²SCAN is usually too narrow, so it needn't be nearer the real one than the gap without.", "The ground state's values with spin–orbit coupling are our DFT code's without it, plus the changes that VASP finds in r²SCAN, since our DFT code can't add it with our PAW files that hold 4f electrons in the core."], "caution": "The crystal's structure or ground state is in some doubt; see the notes after the results.", "structure": {"origin_choice": 2, "cell": {"a": 4.056, "c": 9.39}, "sites": [["Sm", "2c", 0.25, 0.25, 0.3803], ["Cu", "2a", 0.75, 0.25, 0], ["O", "2b", 0.75, 0.25, 0.5], ["Te", "2c", 0.25, 0.25, 0.8188]], "relaxed_in": "r²SCAN", "starting_structure": "a calculated one from the Open Quantum Materials Database"}, "values": {"electron_mass_mₑ": 0.93, "electron_masses_by_direction_mₑ": {"in the ab plane": 1.1, "along c": 0.69}, "electron_density_of_states_mass_mₑ": 3.5, "effective_density_of_conduction_states_at_300_K_per_cm3": 1.7e+20, "conduction_bottom_at": "near k = (0.4, 0.4, 0)", "distance_to_the_next_conduction_band_eV": 0.0, "hole_mass_mₑ": 0.57, "hole_masses_by_direction_mₑ": {"in the ab plane": 0.41, "along c": 2.4}, "hole_density_of_states_mass_mₑ": 2.4, "effective_density_of_valence_states_at_300_K_per_cm3": 9.1e+19, "valence_top_at": "Γ", "distance_to_the_next_valence_band_eV": 0.0}, "ground_state": {"method": "r²SCAN", "program": "our DFT code", "energy_above_hull_meV_per_atom": 30, "magnetic_order_without_4f_moments": "none"}, "notes_on_the_results": {"notes": ["Two bands meet at the valence top, to within 5 meV.", "The remaining notes are on the crystal's structure and ground state.", "The ground state's band edges weren't searched for again with spin–orbit coupling, so its gap with that may be too wide."]}, "run_times": {"this_property": ["Our DFT code, r²SCAN single point with band energies, 2 runs (8 atoms, 64 k-points): 8 s (bands at 2 k-points) and 12 s (bands at 42 k-points) on 4 vCPUs (Intel Xeon).", "Our DFT code, r²SCAN single point with band energies, 5 runs (8 atoms, 64 k-points): from 8 s to 15 s (both of those: bands at 250 k-points) on 16 vCPUs (Intel Xeon), summing to 54 s.", "BoltzTraP2, band interpolation and Boltzmann transport (8 atoms, 6 bands, 698 irreducible k-points): 20 s on 4 vCPUs (AMD EPYC).", "Together these used 17 vCPU-minutes."]}}